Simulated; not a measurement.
{"reaction": "Ru(EtCp)Et(CO)2 + SiH4 → Ru(EtCp)H(CO)2 + SiH3Et", "what": "Exchange of Et in dicarbonyl(ethyl)(ethylcyclopentadienyl)ruthenium with SiH4, giving the hydride and SiH3–Et, in the gas", "ligands": {"EtCp": "ethylcyclopentadienyl", "Et": "ethyl", "CO": "carbonyl"}, "about": "Each species is calculated as one uncharged molecule in vacuum, in its lowest form found, whatever its form in a real solid, liquid or vapour. Molecules are chosen to fill series, and some have never been made.", "series": ["Exchange of Et in Ru(EtCp)Et(CO)2 with a co-reactant, in the gas"], "method": {"program": "The DFT code, in Gaussian basis sets, with all electrons and scalar relativity (X2C).", "structures": "Shapes, conformers and spins were searched with the learned potential OrbMol-v2. The lowest few of each spin were then relaxed in PBE0-D3(BJ), which also gave the harmonic vibrations. That used x2c-TZVPPall on C and H, and the energies' basis on other atoms.", "energies": "Single points on those structures, each with a search for lower electronic states, in x2c-TZVPPall (quadruple zeta from K on) with added diffuse functions, and with no counterpoise correction. Open shells are unrestricted, and so is a singlet where that lowers it. Each species has the spin that is lowest in ωB97M-V, which is the main method. ωB97M(2) is a double hybrid. Its second-order term can fail badly for a partly filled d shell, above all in the first row.", "CCSD(T)": "On restricted Hartree–Fock orbitals, in x2c-TZVPPall, plus MP2's change on going to x2c-QZVPPall with added diffuse functions. Hf to Hg instead have cc-pwCVTZ-PP and cc-pwCVQZ-PP, with core potentials. The valence is correlated, with any shells just under it, and the rest is frozen. It isn't extrapolated to a complete basis.", "thermal_terms": "An ideal gas at 1 bar, of rigid rotors with PBE0-D3(BJ)'s unscaled harmonic vibrations. The entropy of modes under about 100 cm⁻¹ is damped by Grimme's formula. Only one conformer counts, so entropies and free energies of floppy molecules are rough. All the methods share these terms, and the spin–orbit shift.", "charges_and_bond_orders": "Intrinsic charges and spin populations come from the DFT code's own form of intrinsic atomic orbitals, and bond orders are Wiberg–Mayer indices in similar orbitals.", "spin_orbit_coupling": "Its shift is that of self-consistent two-component PBE0, in a triple-zeta basis with spin–orbit core potentials on heavy atoms. A light degenerate radical has its first-order lowering instead, and a free F, Cl or Br atom has its hydride's shift plus that lowering (an atom's from the DFT code's built-in PBE atom)."}, "check_against_measurements": "This reaction counts as unchecked, as the check had too few cases like it. On 30 measured exchange enthalpies (nearly all the mean, per ligand, of replacing all of a centre's halides, methyls or hydrides with HF or water), ωB97M-V is off by a mean of 5 kJ/mol (11%), and passes the marks that were set beforehand.", "check_of_the_search": "Of 139 random reactions that were searched again, with 2.5 times the effort and other random starts, 0 of 263 species and 2 of 32 saddles came out over 4 kJ/mol lower. The largest fall in a barrier was 41 kJ/mol (13%). The reaction enthalpies moved by a mean of 0.1 kJ/mol (0.04%). That leaves out 1 whose repeat hadn't ended.", "products_less_reactants": {"enthalpy_at_298_K_kJ_per_mol": {"ωB97M-V": -66.4, "PBE0-D3(BJ)": -66.3, "r²SCAN-D4": -61.1, "ωB97M(2)": -56.5, "CCSD(T)": -56.3}, "agreement": "The 5 values agree on its sign. They span 10 kJ/mol, or 15% of ωB97M-V's.", "its_parts_kJ_per_mol": {"ωB97M-V electronic energy": -66.8, "spin–orbit shift": 0.0, "PBE0-D3(BJ) zero-point energy": 2.7, "heating to 298 K": -2.3}, "PBE0-D3(BJ)_entropy_at_298_K_J_per_mol_K": 37, "ωB97M-V_Gibbs_energy_at_1_bar_kJ_per_mol": {"298 K": -77, "500 K": -86, "700 K": -95}, "D3(BJ)_dispersion's_part_of_PBE0's_value_kJ_per_mol": 10.6}, "barrier": {"path": "One step, in the reactant's spin, in which one molecule of silane passes a hydrogen to the centre and takes the ligand, through a four-membered ring. No other mechanism was searched, and one may be faster. Oxidative addition followed by reductive elimination, a common path on a centre with d electrons to spare, wasn't searched.", "search": "It's the lowest found in 32 tries with the learned potential OrbMol-v2, refined in PBE0-D3(BJ). It was followed downhill to both sides in PBE0-D3(BJ) too.", "check_against_measurements": "This kind of step is unchecked, as the check had no such case. A check on 9 measured activation energies (of β-hydride elimination from alkyls of B, Al and Ga, and of the decay of SiH4, Si2H6 and GeH4) missed its marks, as only 5 gave a saddle in PBE0. With ωB97M-V added for such saddles, 9 of the same cases give one, and ωB97M-V is off by a mean of 10 kJ/mol (6.3%), and most on Si2H6, whose saddle lies under its products. Its changes between like molecules are 83% off, and too few are clear for a verdict.", "from_the_separate_reactants_to_the_saddle_without_tunnelling": {"enthalpy_at_298_K_kJ_per_mol": {"ωB97M-V": 298.1, "PBE0-D3(BJ)": 286.4, "r²SCAN-D4": 287.2, "ωB97M(2)": 310.3, "CCSD(T)": 311.1}, "agreement": "The 5 values agree on its sign. They span 25 kJ/mol, or 8% of ωB97M-V's.", "its_parts_kJ_per_mol": {"ωB97M-V electronic energy": 303.5, "spin–orbit shift": -0.2, "PBE0-D3(BJ) zero-point energy": -2.3, "heating to 298 K": -2.9}, "PBE0-D3(BJ)_entropy_at_298_K_J_per_mol_K": -155, "ωB97M-V_Gibbs_energy_at_1_bar_kJ_per_mol": {"298 K": 344, "500 K": 375, "700 K": 405}, "D3(BJ)_dispersion's_part_of_PBE0's_value_kJ_per_mol": -22.0}, "saddle_in_PBE0-D3(BJ)": {"imaginary_wavenumber_cm⁻¹": 550, "breaking": [{"bond": "Si–H", "length_Å": 1.609, "order": 0.62}, {"bond": "Ru–C", "length_Å": 2.872, "order": 0.15}], "forming": [{"bond": "Ru–H", "length_Å": 2.27, "order": 0.06}, {"bond": "C–Si", "length_Å": 2.284, "order": 0.41}], "moving_hydrogen's_intrinsic_charge_e": -0.23, "centre's_intrinsic_charge_e": 0.69, "atoms_Å": "Ru 0.000 0.000 0.000; C 1.735 0.485 1.363; C 0.757 -0.216 2.106; C 0.933 -1.496 2.853; C 2.145 -2.310 2.438; C -0.444 0.565 2.061; C -0.159 1.793 1.375; C 1.161 1.719 0.916; H 2.743 0.158 1.170; H 0.021 -2.091 2.760; H 1.013 -1.238 3.915; H 2.104 -2.582 1.383; H 3.071 -1.759 2.609; H 2.199 -3.232 3.017; H -1.369 0.313 2.555; H -0.857 2.592 1.185; H 1.651 2.441 0.283; C 3.022 0.754 -1.852; C 2.200 -0.499 -1.777; H 2.367 1.648 -1.857; H 3.718 0.871 -1.016; H 3.597 0.812 -2.779; H 2.375 -1.080 -0.875; H 2.309 -1.177 -2.623; C -1.784 0.142 -0.576; O -2.906 0.261 -0.721; C -0.055 -1.842 -0.310; O -0.074 -2.978 -0.399; Si 0.221 0.173 -2.699; H 0.368 1.439 -1.717; H 1.130 0.699 -3.751; H -1.172 0.644 -3.102; H -0.082 -1.291 -2.980"}}, "rates": {"method": "Transition-state theory for this one path, with no tunnelling or recrossing, for a free precursor molecule in 100 Pa of the co-reactant. It's capped where the step or its reverse would outrun the collisions of hard spheres 5 Å across. Oxidative addition followed by reductive elimination, a common path on a centre with d electrons to spare, wasn't searched. It's the forward rate alone, in the high-pressure limit, so a small molecule at a reactor's pressure can be far slower, and a surface far faster. The rates aren't checked against measurements, and an error of 10 kJ/mol changes one 8-fold at 300 °C. The methods share their entropies, whose error can be tenfold too, and isn't in the spread.", "200 °C": {"log10_of_the_rate_per_s": {"ωB97M-V": -31.0, "PBE0-D3(BJ)": -29.7, "r²SCAN-D4": -29.8, "ωB97M(2)": -32.3, "CCSD(T)": -32.4}, "spread_across_methods_in_powers_of_ten": 2.7, "in_ωB97M-V": {"set_by": "the saddle", "ΔH_kJ_per_mol": 300, "log10_of_the_prefactor_of_exp(−ΔH/RT)_per_s": 2.1}}, "300 °C": {"log10_of_the_rate_per_s": {"ωB97M-V": -25.1, "PBE0-D3(BJ)": -24.1, "r²SCAN-D4": -24.1, "ωB97M(2)": -26.2, "CCSD(T)": -26.3}, "spread_across_methods_in_powers_of_ten": 2.2, "in_ωB97M-V": {"set_by": "the saddle", "ΔH_kJ_per_mol": 301, "log10_of_the_prefactor_of_exp(−ΔH/RT)_per_s": 2.3}}, "400 °C": {"log10_of_the_rate_per_s": {"ωB97M-V": -21.0, "PBE0-D3(BJ)": -20.1, "r²SCAN-D4": -20.1, "ωB97M(2)": -21.9, "CCSD(T)": -22.0}, "spread_across_methods_in_powers_of_ten": 1.9, "in_ωB97M-V": {"set_by": "the saddle", "ΔH_kJ_per_mol": 302, "log10_of_the_prefactor_of_exp(−ΔH/RT)_per_s": 2.4}}}, "species": [{"species": "Ru(EtCp)Et(CO)2", "name": "dicarbonyl(ethyl)(ethylcyclopentadienyl)ruthenium", "formula": "C11H14O2Ru", "spin": "singlet", "spins_tried": ["singlet", "triplet", "quintet"], "starts_relaxed": {"by the learned potential": 50, "by DFT, until clearly higher": 9}, "in_PBE0-D3(BJ)": {"bonds_to_the_centre": [{"ligand": "EtCp", "count": 1, "binds": "by 5 of its 5 possible donor atoms", "distances_Å": {"Ru–C": [2.251, 2.261, 2.264, 2.275, 2.285]}, "sum_of_those_bonds'_orders": 1.09, "ligand's_intrinsic_charge_e": -0.28}, {"ligand": "Et", "count": 1, "distances_Å": {"Ru–C": 2.148}, "bond_order": 0.69, "relaxed_force_constant_N_per_m": 185, "ligand's_intrinsic_charge_e": -0.21}, {"ligand": "CO", "count": 2, "distances_Å": {"Ru–C": 1.852}, "bond_order": 1.09, "relaxed_force_constant_N_per_m": 350, "ligand's_intrinsic_charge_e": -0.07}], "angles_degrees": {"C–Ru–C": [86, 87, 90], "C–Ru–EtCp": [120, 129, 131]}, "centre's_charge_e": {"intrinsic": 0.64, "Bader": 0.77}, "dipole_moment_D": 3.51, "highest_filled_level_eV": -6.47, "orbital_gap_eV": 5.83, "zero_point_energy_kJ_per_mol": 589.0, "entropy_at_298_K_J_per_mol_K": 516, "strongest_harmonic_infrared_bands_[cm⁻¹,km/mol]": [[550, 49], [600, 51], [2058, 934], [2112, 791], [3018, 53]], "atoms_Å": "Ru 0.000 0.000 0.000; C 1.555 0.717 1.482; C 0.711 -0.193 2.163; C 1.106 -1.455 2.861; C 2.235 -2.221 2.194; C -0.605 0.378 2.160; C -0.556 1.614 1.483; C 0.786 1.830 1.050; H 2.607 0.575 1.293; H 0.225 -2.095 2.948; H 1.394 -1.198 3.887; H 1.956 -2.520 1.183; H 3.144 -1.620 2.126; H 2.478 -3.120 2.761; H -1.479 -0.068 2.609; H -1.389 2.278 1.314; H 1.155 2.694 0.521; C 2.294 0.793 -1.910; C 1.594 -0.439 -1.370; H 1.614 1.432 -2.477; H 2.726 1.406 -1.116; H 3.114 0.515 -2.583; H 2.299 -1.066 -0.818; H 1.227 -1.044 -2.201; C -0.945 0.583 -1.482; O -1.527 0.952 -2.396; C -0.587 -1.730 -0.300; O -0.943 -2.807 -0.458"}}, {"species": "SiH4", "name": "silane", "formula": "H4Si", "smiles": "[SiH4]", "spin": "singlet"}, {"species": "Ru(EtCp)H(CO)2", "name": "dicarbonyl(ethylcyclopentadienyl)hydridoruthenium", "formula": "C9H10O2Ru", "spin": "singlet", "spins_tried": ["singlet", "triplet", "quintet"], "starts_relaxed": {"by the learned potential": 46, "by DFT, until clearly higher": 10}, "in_PBE0-D3(BJ)": {"bonds_to_the_centre": [{"ligand": "EtCp", "count": 1, "binds": "by 5 of its 5 possible donor atoms", "distances_Å": {"Ru–C": [2.245, 2.253, 2.253, 2.272, 2.28]}, "sum_of_those_bonds'_orders": 1.09, "ligand's_intrinsic_charge_e": -0.27}, {"ligand": "H", "count": 1, "distances_Å": {"Ru–H": 1.59}, "bond_order": 0.68, "relaxed_force_constant_N_per_m": 249, "ligand's_intrinsic_charge_e": -0.11}, {"ligand": "CO", "count": 2, "distances_Å": {"Ru–C": 1.855}, "bond_order": 1.09, "relaxed_force_constant_N_per_m": 355, "ligand's_intrinsic_charge_e": -0.08}], "angles_degrees": {"C–Ru–C": [90], "C–Ru–EtCp": [130, 131], "C–Ru–H": [84], "EtCp–Ru–H": [121]}, "centre's_charge_e": {"intrinsic": 0.55, "Bader": 0.7}, "dipole_moment_D": 3.76, "highest_filled_level_eV": -6.65, "orbital_gap_eV": 6.0, "zero_point_energy_kJ_per_mol": 437.2, "entropy_at_298_K_J_per_mol_K": 460, "strongest_harmonic_infrared_bands_[cm⁻¹,km/mol]": [[549, 76], [758, 81], [2069, 966], [2085, 62], [2124, 817]], "atoms_Å": "Ru 0.000 0.000 0.000; C -0.685 1.662 1.345; C 0.722 1.493 1.565; C 1.761 2.550 1.366; C 3.139 2.023 1.011; C 0.910 0.187 2.074; C -0.368 -0.449 2.177; C -1.348 0.473 1.743; H -1.157 2.561 0.980; H 1.820 3.138 2.289; H 1.414 3.239 0.593; H 3.537 1.378 1.798; H 3.107 1.442 0.088; H 3.842 2.845 0.875; H 1.854 -0.256 2.346; H -0.553 -1.446 2.543; H -2.409 0.293 1.694; H -1.291 -0.359 -0.857; C 0.557 0.843 -1.555; O 0.898 1.388 -2.503; C 0.633 -1.626 -0.639; O 1.018 -2.634 -1.019"}}, {"species": "SiH3Et", "name": "ethylsilane", "formula": "C2H8Si", "spin": "singlet", "starts_relaxed": {"by the learned potential": 16, "by DFT, until clearly higher": 1}, "in_PBE0-D3(BJ)": {"bonds_to_the_centre": [{"ligand": "H", "count": 3, "distances_Å": {"Si–H": 1.488}, "bond_order": 0.96, "relaxed_force_constant_N_per_m": 279, "ligand's_intrinsic_charge_e": -0.12}, {"ligand": "Et", "count": 1, "distances_Å": {"Si–C": 1.876}, "bond_order": 0.94, "relaxed_force_constant_N_per_m": 280, "ligand's_intrinsic_charge_e": -0.25}], "angles_degrees": {"C–Si–H": [110, 111], "H–Si–H": [108]}, "centre's_charge_e": {"intrinsic": 0.64, "Bader": 2.71}, "dipole_moment_D": 0.91, "highest_filled_level_eV": -8.52, "orbital_gap_eV": 8.33, "zero_point_energy_kJ_per_mol": 235.7, "entropy_at_298_K_J_per_mol_K": 298, "strongest_harmonic_infrared_bands_[cm⁻¹,km/mol]": [[927, 214], [947, 87], [2207, 324], [3044, 42], [3115, 53]], "atoms_Å": "Si 0.000 0.000 0.000; H -0.022 -1.481 0.143; H -0.928 0.381 -1.100; H 1.374 0.415 -0.393; C -0.495 2.368 1.500; C -0.503 0.845 1.597; H 0.498 2.746 1.245; H -0.791 2.833 2.443; H -1.184 2.722 0.729; H -1.497 0.484 1.876; H 0.174 0.509 2.389"}}], "run_times": ["search over shapes, conformers and spins, with the learned potential OrbMol-v2, 4 runs (5 to 28 atoms): 10 to 501 s each on 4 vCPUs (AMD EPYC).", "PBE0-D3(BJ) relaxations and vibrations, in the DFT code, 2 runs (22 to 28 atoms): 979 to 1,281 s each on 16 vCPUs (AMD EPYC).", "single points in four functionals, with PBE0's charges and bond orders, in the DFT code, 3 runs (22 to 33 atoms): 114 to 791 s each on 16 vCPUs (AMD EPYC).", "PBE0-D3(BJ) relaxations and vibrations, in the DFT code, 2 runs (5 to 11 atoms): 10 to 15 s each on 4 vCPUs (AMD EPYC).", "single points in four functionals, with PBE0's charges and bond orders, in the DFT code, 2 runs (5 to 11 atoms): 12 to 21 s each on 4 vCPUs (AMD EPYC).", "PBE0 single points without and with spin–orbit coupling, in the DFT code, 2 runs (22 to 28 atoms): 23 to 41 s each on 8 vCPUs (AMD EPYC).", "CCSD(T) in a triple-zeta basis, and MP2 in a quadruple-zeta one, in the DFT code, 2 runs (22 to 28 atoms): 38 to 83 s each on one H200.", "PBE0 single points without and with spin–orbit coupling, in the DFT code, 2 runs (5 to 11 atoms): 2 to 4 s each on 4 vCPUs (AMD EPYC).", "CCSD(T) in a triple-zeta basis, and MP2 in a quadruple-zeta one, in the DFT code (5 atoms): 5 s on 4 vCPUs (AMD EPYC).", "CCSD(T) in a triple-zeta basis, and MP2 in a quadruple-zeta one, in the DFT code (11 atoms): 12 s on 8 vCPUs (AMD EPYC).", "search for the saddle point, with the learned potential OrbMol-v2 (33 atoms): 1,495 s on 4 vCPUs (AMD EPYC).", "PBE0-D3(BJ) saddle search and vibrations, in the DFT code (33 atoms): 1,498 s on 16 vCPUs (AMD EPYC).", "PBE0 single points without and with spin–orbit coupling, in the DFT code (33 atoms): 89 s on 16 vCPUs (AMD EPYC).", "CCSD(T) in a triple-zeta basis, and MP2 in a quadruple-zeta one, in the DFT code (33 atoms): 224 s on one H100."]}